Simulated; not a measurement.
{"formula": "C10H8Cl2N2S2Sn", "space_group": "C2/c", "property": "electric field gradients and quadrupole couplings", "method": {"name": "r²SCAN+rVV10", "program": "dft", "known_error": "In our tests on 74 crystals, 83 quadrupole couplings of various elements lay typically 10% from the measured ones, and within 25% four times in five, though small ones can be far off."}, "notes": ["The gradients are for atoms at rest. Vzz is the tensor's principal value of largest size. A coupling is the size of eQVzz/h, for the isotope's tabulated quadrupole moment Q (Stone, IAEA, INDC(NDS)-0833, 2021). A site's number counts its element's sites in the structure's order.", "Spin–orbit coupling is left out, which can move the gradients at and beside Sn. In our tests it moved some heavy elements' by next to nothing, and Bi's in Bi₂Se₃ by over half.", "Our tests had no ²H, and no ¹⁴N in a molecule. Where water or a CH₃, NH₃ or NH₄ group turns, a measured coupling is an average, and can be far smaller.", "The remaining notes are on the crystal's structure and ground state.", "In a crystal of molecules, the gap in r²SCAN+rVV10 was typically 35 to 45% narrower than by G₀W₀ in our tests."], "caution": "Some of these results are doubtful; see the notes after them.", "structure": {"cell": {"a": 6.236, "b": 12.81, "c": 16.393, "beta": 100.11}, "sites": [["N", "8f", 0.052, 0.0092, 0.1613], ["H", "8f", 0.0612, 0.1983, 0.5217], ["H", "8f", 0.1388, 0.429, 0.8092], ["H", "8f", 0.1505, 0.4226, 0.5052], ["H", "8f", 0.1972, 0.3025, 0.9264], ["Sn", "4e", 0, 0.8803, 0.25], ["C", "8f", 0.0286, 0.1452, 0.4694], ["C", "8f", 0.146, 0.0092, 0.3882], ["C", "8f", 0.1739, 0.1446, 0.0825], ["C", "8f", 0.191, 0.0776, 0.4552], ["C", "8f", 0.2083, 0.0753, 0.148], ["S", "8f", 0.1745, 0.4182, 0.1409], ["Cl", "8f", 0.1919, 0.2457, 0.6806]], "relaxed_in": "r²SCAN+rVV10", "starting_structure": "a measured one from the Crystallography Open Database"}, "values": {"sites": {"N": {"Vzz_1e21_V_per_m2": -3.99, "asymmetry": 0.6, "isotope": "14N", "quadrupole_coupling_size_MHz": 1.97, "highest_NQR_line_MHz": 1.77}, "H1": {"Vzz_1e21_V_per_m2": 2.78, "asymmetry": 0.04, "isotope": "2H", "quadrupole_coupling_size_MHz": 0.192, "highest_NQR_line_MHz": 0.146}, "H2": {"Vzz_1e21_V_per_m2": 2.85, "asymmetry": 0.07, "isotope": "2H", "quadrupole_coupling_size_MHz": 0.197, "highest_NQR_line_MHz": 0.151}, "H3": {"Vzz_1e21_V_per_m2": 2.85, "asymmetry": 0.07, "isotope": "2H", "quadrupole_coupling_size_MHz": 0.197, "highest_NQR_line_MHz": 0.151}, "H4": {"Vzz_1e21_V_per_m2": 2.92, "asymmetry": 0.07, "isotope": "2H", "quadrupole_coupling_size_MHz": 0.202, "highest_NQR_line_MHz": 0.155}, "Sn": {"Vzz_1e21_V_per_m2": -8.36, "asymmetry": 0.07}, "C1": {"Vzz_1e21_V_per_m2": 4.08, "asymmetry": 0.02}, "C2": {"Vzz_1e21_V_per_m2": -2.21, "asymmetry": 0.89}, "C3": {"Vzz_1e21_V_per_m2": 2.56, "asymmetry": 0.08}, "C4": {"Vzz_1e21_V_per_m2": 2.27, "asymmetry": 0.36}, "C5": {"Vzz_1e21_V_per_m2": 3.15, "asymmetry": 0.96}, "S": {"Vzz_1e21_V_per_m2": 17.9, "asymmetry": 0.72, "isotope": "33S", "quadrupole_coupling_size_MHz": 30.0, "highest_NQR_line_MHz": 16.3}, "Cl": {"Vzz_1e21_V_per_m2": 17.5, "asymmetry": 0.02, "Vzz_axis": "towards a neighbouring Sn", "isotope": "35Cl", "quadrupole_coupling_size_MHz": 34.6, "highest_NQR_line_MHz": 17.3}}}, "ground_state": {"method": "r²SCAN+rVV10", "program": "dft", "energy_above_hull_meV_per_atom": 253, "magnetic_order": "none"}, "notes_on_the_results": {"notes": ["Among the atoms of Cl, Vzz lies along 2 different directions.", "By Löwdin's projections, Cl's p orbital along the axis of Vzz holds 1.62 electrons, and the two across it 1.94 each on average. These counts move charge from anions to cations, so they compare only between sites with like neighbours, and to about 0.03 electron. In our tests such counts followed large changes of a gradient, but not always those of about 10%.", "Where the asymmetry is near 1, Vzz's sign and axis say little."]}, "run_times": {"this_property": ["r²SCAN+rVV10 single point with electric field gradients (50 atoms, 75 k-points): 19 s on 16 vCPUs (AMD EPYC).", "r²SCAN+rVV10 single point (50 atoms, 75 k-points): 30 s on 16 vCPUs (AMD EPYC).", "Together these used 13 vCPU-minutes."]}}